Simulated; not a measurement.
{"formula": "NH4NiPO4·6H2O", "space_group": "Pmn2_1", "property": "band gap and magnetic moments under pressure", "method": {"name": "r²SCAN+U+rVV10 (U = 2.4 eV on Ni), from cells of slightly less and more volume with the shape and atoms relaxed, at 0 K", "program": "dft", "known_error": "In our tests of r²SCAN on nine mostly stiff crystals without moments, the gap's dE/d ln V was on average 1.0 eV from the measured one and its dE/dP 7 meV per GPa, though a soft crystal's error per GPa can be many times that, and those tests say nothing of a magnet's slopes."}, "notes": ["Its molecules, chains or layers are only weakly bound to one another, so the modulus, and any slope per GPa, is rough.", "The remaining notes are on the crystal's structure and ground state.", "In our tests on oxides of divalent Mn or Ni, the gap in r²SCAN with a U was mostly too narrow, by up to 1.8 eV.", "r²SCAN+U+rVV10 can choose the wrong magnetic order, or give one to a crystal that really has none."], "caution": "Some of these results are doubtful; see the notes after them.", "structure": {"cell": {"a": 6.886, "b": 6.036, "c": 11.077}, "sites": [["N", "2a", 0, 0.1222, -0.0009], ["H", "2a", 0, 0.1415, 0.091], ["H", "2a", 0, 0.2731, 0.953], ["H", "2a", 0, 0.6825, 0.3942], ["H", "2a", 0, 0.7843, 0.5272], ["H", "4b", 0.1176, 0.5075, 0.2417], ["H", "4b", 0.1209, 0.0285, 0.9784], ["H", "4b", 0.1811, 0.6679, 0.9314], ["H", "4b", 0.1821, 0.8764, 0.7163], ["H", "4b", 0.1988, 0.2929, 0.5527], ["H", "4b", 0.2438, 0.8759, 0.23], ["Ni", "2a", 0, 0.1328, 0.3597], ["P", "2a", 0, 0.5002, 0.7325], ["O", "2a", 0, 0.4526, 0.2852], ["O", "2a", 0, 0.5203, 0.8714], ["O", "2a", 0, 0.7342, 0.6757], ["O", "2a", 0, 0.821, 0.4399], ["O", "4b", 0.1842, 0.3769, 0.6906], ["O", "4b", 0.2016, 0.0319, 0.2368], ["O", "4b", 0.2234, 0.231, 0.4705]], "relaxed_in": "r²SCAN+U+rVV10 (U = 2.4 eV on Ni)", "starting_structure": "a calculated one from the Materials Project"}, "values": {"gap_slope_with_pressure_meV_per_GPa": null, "gap_slope_with_log_volume_eV": null, "least_direct_gap_slope_with_log_volume_eV": null, "log_moment_slope_with_log_volume": -0.02, "hydrostatic_bulk_modulus_GPa": 54.8}, "ground_state": {"method": "r²SCAN+U+rVV10", "program": "dft", "energy_above_hull_meV_per_atom": 0, "band_gap_eV": 4.84, "magnetic_order": "ferromagnetic", "kind_of_order_is_decided_in_this_method": false}, "notes_on_the_results": {"notes": ["With 2% less and more volume (steps of 0.02 in ln V), and the shape and atoms relaxed, in the same magnetic order, the pressure changes by +1.14 and −1.06 GPa, which is a bulk modulus of 54.8 GPa. Each 1% of volume changes a by 0.36%, b by 0.24% and c by 0.40%.", "The r²SCAN+U+rVV10 gap changes by +78 meV when squeezed and by −99 meV when stretched. Those make no single slope. The squeezed side alone gives a dE/d ln V of −3.90 eV and the stretched side −4.94, and neither counts as a result.", "The least direct gap changes by +42 meV when squeezed and by −108 meV when stretched. Those make no single slope. The squeezed side alone gives a dE/d ln V of −2.12 eV and the stretched side −5.42, and neither counts as a result.", "The integral of the spin density's size, which is 0.07 μB per atom, changes by +0.04% when squeezed and by −0.04% when stretched, so d ln m/d ln V is −0.02. The net moment doesn't change.", "Its elastic constants didn't settle whether the structure is mechanically stable, and these results are for it with its symmetry kept.", "The remaining notes are on the crystal's structure and ground state.", "The magnetic order is undecided, since the lowest states are too close to rank with confidence."]}, "run_times": {"this_property": ["r²SCAN+U+rVV10 relaxation in a fixed cell, 6 runs (58 atoms, 90 k-points, spin-polarised): from 1.7 min (2 steps) to 3.9 min (5 steps) on 16 vCPUs (Intel Xeon), summing to 17 min.", "r²SCAN+U+rVV10 single point with band energies, 3 runs (58 atoms, 90 k-points, bands at 29 k-points, spin-polarised): 54 to 78 s each on 16 vCPUs (Intel Xeon), summing to 3.5 min.", "Together these used 5.6 vCPU-hours."]}}